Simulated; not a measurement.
{"formula": "Cu5Ga3", "space_group": "Cmcm", "property": "relaxed structure and formation energy", "method": {"name": "r²SCAN", "program": "dft", "known_error": "On alloys and other crystals with few anions or none in our tests, it missed measured formation enthalpies by 0.05 eV per atom and volumes by 1.5% on average. Its competing phases and elements may have used any of our builds. Put on one zero, their energies agreed within 0.13 meV per atom in nine of ten, but about one magnetic run in fifty ended in another state."}, "notes": ["A learned potential took the relaxation's first steps, and DFT finished it. No distortion of lower symmetry was looked for, except any that an order of spins or orbitals brings, so the crystal may be unstable against one.", "The hull is built from a list of measured and predicted phases of these elements, in the same method. Most of those were relaxed by a learned potential and then loosely by DFT, which in a few left the potential's cell as it was.", "In our tests the cohesive energies of 22 transition metals missed by 0.4 eV per atom on average, and a compound carries its elements' errors in proportion.", "The states at the Fermi level are averaged over about 0.1 eV.", "A label such as Cu1 counts that element's sites, in the structure's order.", "The formation energy is relative to fcc Cu and α-Ga.", "Our list of phases has no other structure of this formula, so none was compared."], "values": {"formation_energy_eV_per_atom": -0.066, "energy_above_hull_meV_per_atom": 53, "cohesive_energy_eV_per_atom": 3.56, "band_gap_eV": 0.0, "states_at_fermi_level_per_eV_per_atom": 0.18, "unenhanced_sommerfeld_coefficient_mJ_per_K2_per_mol_of_atoms": 0.44, "density_g_per_cm3": 8.62, "volume_Å3_per_atom": 12.69, "magnetic_order": "none", "dimensions_of_bonding": 3, "is_polar": false, "nearest_neighbours_Å": {"Cu–Ga": 2.46, "Cu–Cu": 2.56}, "neighbours": {"Cu1": "8 Cu at 2.56 to 2.69 Å and 5 Ga (1 at 2.59 and 4 at 2.75 Å)", "Cu2": "6 Ga at 2.46 to 2.62 Å and 5 Cu (3 at 2.64, 1 at 2.69 and 1 at 2.71 Å)", "Cu3": "6 Ga (2 at 2.55, 2 at 2.56 and 2 at 2.58 Å) and 4 Cu (1 at 2.56, 1 at 2.57 and 2 at 2.64 Å)", "Ga1": "9 Cu at 2.46 to 2.59 Å", "Ga2": "10 Cu at 2.51 to 2.75 Å"}, "shortest_distances_of_other_pairs_Å": {"Ga–Ga": 3.05}, "lowest_mixture_of_other_formulas": [{"formula": "Cu10Ga7", "space_group": "C2/m", "share_of_atoms": 0.647, "formation_energy_eV_per_atom": -0.121, "structure_is_by_analogy": true}, {"formula": "Cu9Ga4", "space_group": "P-43m", "share_of_atoms": 0.353, "formation_energy_eV_per_atom": -0.118, "structure_is_from": "the Materials Project"}], "energy_above_that_mixture_meV_per_atom": 53}, "structure": {"cell": {"a": 8.167, "b": 6.089, "c": 8.167}, "sites": [["Cu", "4c", 0, 0.029, 0.25], ["Cu", "8f", 0, 0.2793, 0.522], ["Cu", "8g", 0.2289, 0.7424, 0.25], ["Ga", "4c", 0, 0.4541, 0.25], ["Ga", "8e", 0.2249, 0, 0]], "relaxed_in": "r²SCAN", "before_relaxation": {"source": "a calculated one from the Alexandria database", "space_group": "Cmcm", "cell": {"a": 8.331, "b": 6.176, "c": 8.244}, "sites": [["Cu", "4c", 0, 0.0294, 0.25], ["Cu", "8f", 0, 0.281, 0.5244], ["Cu", "8g", 0.2277, 0.7405, 0.25], ["Ga", "4c", 0, 0.4488, 0.25], ["Ga", "8e", 0.2231, 0, 0]]}}, "notes_on_the_results": {"notes": ["The relaxed crystal is itself among the listed phases, one from Alexandria.", "No lower state came from starting with parallel spins."]}, "run_times": {"relaxation_and_ground_state": ["The learned potential PET-MAD, first guess at the structure, which DFT may not use (16 atoms): 12 s on 4 vCPUs (Intel Xeon).", "r²SCAN single point, 4 runs (16 atoms): from 14 s (144 k-points, light settings) to 17 s (144 k-points, spin-polarised, light settings) on 4 vCPUs (AMD EPYC), summing to 63 s.", "r²SCAN single point (16 atoms, 500 k-points): 14 s on 16 vCPUs (AMD EPYC).", "r²SCAN relaxation, 2 runs (16 atoms): 16 s (192 k-points, 5 steps) and 16 s (500 k-points, 4 steps) on 16 vCPUs (AMD EPYC).", "r²SCAN single point with band energies (16 atoms, 240 k-points, bands at 202 k-points): 17 s on 16 vCPUs (AMD EPYC).", "Together these used 22 vCPU-minutes."]}}